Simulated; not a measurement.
{"formula": "MgHg2CdS4", "space_group": "I-42m", "property": "lattice thermal conductivity", "of": {"temperature_K": 600}, "method": {"name": "the phonons' Boltzmann equation with three-phonon, four-phonon and isotope scattering, and wave-like tunnelling between branches, on forces from r²SCAN+rVV10", "program": "The DFT code, phono3py 4.13 and FourPhonon 1.3, with our own scripts for the force constants", "known_error": "In our tests near 300 K, some in PBEsol, crystals that were too anharmonic for this method or had imaginary modes came out at 0.3 to 4 times the measured value."}, "notes": ["Mg and Hg are ordered here on sites with like surroundings, over which a real sample may mix them at random. The conductivity is the ordered model's. Scattering by disorder is left out, so the disordered alloy's may be several times lower, above all where it mixes unlike masses.", "Wavevectors q are in the reciprocal axes of the conventional cell.", "The values leave out spin–orbit coupling.", "The remaining notes are on the crystal's structure and ground state.", "Without spin–orbit coupling, a narrow gap in r²SCAN+rVV10 of a compound of Sb, Te, Hg or Tl can be too wide as well as too narrow."], "caution": "Some of these results are doubtful; see the notes after them.", "values": {"conductivity_W_per_m_K": null}, "structure": {"cell": {"a": 5.839, "c": 11.551}, "sites": [["Mg", "2a", 0, 0, 0], ["Hg", "4d", 0, 0.5, 0.25], ["Cd", "2b", 0, 0, 0.5], ["S", "8i", 0.2431, 0.2431, 0.12]], "relaxed_in": "r²SCAN+rVV10", "starting_structure": "a calculated one from the Alexandria database"}, "ground_state": {"method": "r²SCAN+rVV10", "program": "dft", "energy_above_hull_meV_per_atom": 42, "magnetic_order": "none"}, "notes_on_the_results": {"notes": ["The conductivity isn't settled, since in displacements as large as thermal motion's at 600 K the cubic forces are 36.2% of the harmonic ones, and we trust force constants of the lattice at rest only up to 30%. The fitted force constants give no imaginary phonon.", "Its phonons' widths are on average 10.7% of their frequencies, where we trust this perturbation theory only up to 8%. Without four-phonon scattering, whose calculated rates are unsure once they are so high, the mean width would be 4.7%. The solution itself came to 0.47 W/(m K), as a mean over directions. That and the figures below may be far off, and count as no values. In our tests, crystals that were too anharmonic mostly came out at 0.4 to 0.9 times their measured conductivities, but CuI at 4 times. The force constants were fitted to the forces in 140 randomly displaced supercells, with Born charges found by perturbation theory with r²SCAN.", "By direction, the solution came to 0.54 W/(m K) in the plane of a and b, and 0.33 along c.", "The heat capacity is 1.65 MJ/(m³ K). In displacements as large as classical thermal motion's, the cubic forces are 36% of the harmonic ones. The strongest bonds set that figure, which says little of a loosely held atom. Over all the modes, most of which carry little heat, the phonons' widths are on average 10.7% of their frequencies, and would be 4.7% without four-phonon scattering. Four-phonon collisions make 52% of the scattering of those that carry the heat.", "Half of the heat is carried by phonons below 48 cm⁻¹, and nine tenths below 94, in a spectrum that reaches 365 and whose widest gap runs from 102 to 150. Half is carried by free paths of over 2.2 nm, in modes that hold 2.7% of the heat capacity. Half is carried by phonons that are faster than 1.4 km/s, and half by those that live longer than 1.4 ps. These medians follow whichever modes still carry the heat, so more scattering can raise them.", "By frequency, in steps of 25 cm⁻¹ from zero, the shares of the heat are 36, 14, 29, 12, 0, 0, 3, 0, 0 and 2%, with 4% above 250. By branch, counted from the lowest at each wavevector, the first 6 carry 17, 19, 8, 4, 1 and 2%, and the other 18 together 49%.", "These are the 8 modes with the largest shares of the heat on this mesh of 1,210 wavevectors, each with its number of equivalent wavevectors, its frequency, speed and lifetime, and their joint share: branch 2 at q = (1/11, 0, 0), ×4, 9 cm⁻¹, 1.8 km/s, 45 ps, 6.2%; branch 1 at q = (1/11, 0, 0), ×4, 7 cm⁻¹, 1.4 km/s, 39 ps, 3.2%; branch 1 at q = (1/11, 0, 1/5), ×8, 9 cm⁻¹, 1.1 km/s, 25 ps, 2.4%; branch 2 at q = (2/11, 1/11, 1/5), ×16, 18 cm⁻¹, 1.9 km/s, 5.7 ps, 2.4%; branch 2 at q = (1/11, 1/11, 0), ×4, 17 cm⁻¹, 2.1 km/s, 10 ps, 1.7%; branch 3 at q = (0, 0, 1/5), ×2, 20 cm⁻¹, 3.4 km/s, 5.2 ps, 1.5%; branch 2 at q = (1/11, 1/11, 1/5), ×8, 12 cm⁻¹, 1.2 km/s, 16 ps, 1.5%; branch 1 at q = (1/11, 1/11, 0), ×4, 8 cm⁻¹, 1.1 km/s, 28 ps, 1.2%. The modes nearest Γ also stand for the longer waves that the mesh misses, so their shares, and those of the lowest frequencies, depend on the mesh. The four-phonon rates are sampled at random, so the lifetime and share of a mode that is scattered mostly that way can be far off.", "It would be 106% higher without four-phonon scattering, the same with one isotope of each element, and the same by relaxation times. The rise without four-phonon scattering is more than those collisions' share suggests, partly since it rests on modes with little other scattering, which are sampled coarsely. Tunnelling between modes gives 39% of it, or 0.18 W/(m K), which is left out of the shares of the heat above. Our own correction for the longest sound waves, which phono3py's mesh samples poorly, gives 5% of the conductivity. In grains of 100 nm, whose walls scatter every phonon, it is 0.44 W/(m K), or 94% as much. Of the heat in those grains, tunnelling aside, half is carried below 56 cm⁻¹ and nine tenths below 97, and the lowest three branches carry 39%. With the bulk crystal's tunnelling, the conductivity within such a grain is 0.51 W/(m K) along a, 0.51 along b and 0.31 along c. Tunnelling isn't calculated again for the mean values without four-phonon scattering, with one isotope of each element and in grains, but is held at 0.18 W/(m K).", "By the fitted force constants, the lowest optical mode at Γ is 27 cm⁻¹, moving the atoms mostly along c, with 95% of its kinetic energy on Hg; and the lowest mode of the waves that double the cell, at the zone-boundary point q = (0, 0, 1), is 16 cm⁻¹, moving the atoms mostly along c, with 94% of its kinetic energy on Hg. Under 40 cm⁻¹ the fit can be off by tens of cm⁻¹, and can hide a weak instability.", "At 600 K its phonons are strongly damped. Heat then also shifts their frequencies, which is left out, and can change the value by a third or more.", "A separate calculation of its harmonic spectrum, by frozen waves, found no imaginary mode at its own wavevectors."]}, "run_times": {"this_property": ["Drawing of randomly displaced supercells: 1 s on 4 vCPUs (AMD EPYC).", "r²SCAN+rVV10 single point, 116 runs: from 6 s (32 atoms, 2×2×2 k-mesh) to 20 s (40 atoms, 12 k-points) on 16 vCPUs (AMD EPYC), summing to 23 min.", "r²SCAN+rVV10 single point, 28 runs (24 atoms): from 16 s (9 k-points) to 24 s (12 k-points) on 4 vCPUs (AMD EPYC), summing to 9.0 min.", "r²SCAN DFPT permittivity and Born charges with their ground state (8 atoms, 147 k-points, further k-points of its own for the field's response): 43 s on 16 vCPUs (AMD EPYC).", "phono3py and FourPhonon, phonon Boltzmann transport with three-phonon scattering and randomly sampled four-phonon processes, after a fit of force constants to given forces (8 atoms, 1,210 three-phonon q-points): 2.9 min on 16 vCPUs (Intel Xeon).", "Together these used 7.6 vCPU-hours."]}}